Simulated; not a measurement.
{"material": "amorphous Ba₀.₇Sc₀.₃O₁.₁₅ on GaAs", "family": "amorphous insulators on silicon, germanium and other cubic channels", "design": {"channel": "GaAs", "host": "Ba", "guest": "Sc", "share": 0.3, "nitrogen": 0}, "what": "one periodic stack of amorphous Ba₀.₇Sc₀.₃O₁.₁₅ and GaAs(001), with two interfaces", "formula": "Ba38Ga48Sc16As40O74", "method": "A stack is periodic, with two abrupt interfaces on GaAs(001), and has no native oxide, interlayer, hydrogen or fixed charge. Both of the channel's faces end in Ga. The insulator has just enough extra anions to take the electrons of the faces' cut bonds. The insulator was melted and quenched between the faces by the learned potential PET-MAD, with every mass set to 25 u, under restraints that keep the channel whole, its back bonds free of anions, the anions apart and the film unpolarised. Then r²SCAN relaxed it for up to about eight steps at one k-point, with the channel's inner planes held, and lined up the two sides by the potentials at their atoms. The insulator's edges are medians over 6 cells of the glass alone, which PET-MAD quenched and r²SCAN relaxed. They are from PBE0 with 1/ε∞ of exact exchange, in one snapshot of PET-MAD's zero-point and 300 K vibrations. The channel's edges are HSE06's at r²SCAN's lattice, with the valence edge raised as spin–orbit coupling raises r²SCAN's. The code is our DFT code, but for the channel's lattice and spin–orbit shift and the glass's ε∞, which are VASP's.", "check_against_measurements": {"summary": "This method failed its check, against internal photoemission from one group on 12 channels and photoemission from seven groups on silicon. Between channels, a change in the insulator's conduction edge over the channel's valence edge was 0.68 eV off (root mean square), where 0.5 was allowed and predicting no change gives 0.70. A change of insulator was 0.69 eV off for electrons, against 0.64, and 0.87 for holes, against 0.92. Without silica, both were about twice as far off as predicting no change. Against internal photoemission, the conduction edges of insulators other than silica lay 0.5 eV too low on silicon, on average, and 0.5 eV too high on germanium. Barriers for holes were 0.7 eV too high on average, and Al₂O₃'s and HfO₂'s on silicon 0.9 to 2.3 eV too high. Nine of the alloy channels weren't compared, SiGe among them. The channel's gap, which the barrier for electrons subtracts, is unchecked, as are the density, the permittivity and the bonds.", "properties": {}}, "caveats": ["The potential feels no long-range field, and it sets where the ions near the interface end up, and so the interface's dipole. Melting eight pairs again in r²SCAN moved their mean barriers by up to 0.7 eV, and the standard errors leave that out.", "A stack has a gap if r²SCAN gives it over 0.3 eV at its one k-point. The others are averaged in, and the mean is unsound if they are the majority.", "By our own rule, a cell is partly crystallised if its cations' strongest Bragg peak is over half a perfect crystal's. Glassy ones have 0.15 to 0.4 of it, and some lie between.", "The hybrid's gaps of these glasses can miss those of real films by about 2 eV either way. Silica's is 9.9 eV against a measured 8.9 (Afanas'ev and Stesmans, 2000)."], "this_stack": {"electron_barrier_ev": 1.149, "hole_barrier_ev": 2.08, "r2scan_gap_at_one_k_point_ev": 1.862}, "mean_of_all_stacks": {"electron_barrier_ev": 1.27, "hole_barrier_ev": 1.96, "percent_with_a_gap": 90.0}, "partly_crystallised": false, "strongest_bragg_peak_of_the_cations": 0.173, "mean_atom_of_the_channel_faces": {"bonds_to_insulator_anions": 1.938, "bonds_to_insulator_cations": 0.062, "bonds_along_the_face": 0.0, "share_with_under_four_bonds": 0.062}, "largest_force_left_ev_angstrom": 0.125, "quench_ps": 13.8, "structure_from_learned_potential": {"lattice_angstrom": [[11.336, 0.0, 0.0], [0.0, 11.336, 0.0], [0.0, 0.0, 38.029]], "sites_fractional": [["Ga", 0.9851, 0.9837, 0.3749], ["Ga", 0.2806, 0.2644, 0.3704], ["Ga", 0.0216, 0.5292, 0.375], ["Ga", 0.2426, 0.7349, 0.3713], ["Ga", 0.522, 0.0086, 0.3719], ["Ga", 0.7358, 0.2348, 0.3789], ["Ga", 0.4802, 0.4916, 0.3714], ["Ga", 0.7624, 0.7721, 0.3739], ["As", 0.1257, 0.3762, 0.3385], ["As", 0.3839, 0.1221, 0.3344], ["As", 0.1298, 0.8808, 0.3376], ["As", 0.3715, 0.6225, 0.3326], ["As", 0.6314, 0.3784, 0.339], ["As", 0.8737, 0.1266, 0.3384], ["As", 0.6276, 0.8732, 0.3341], ["As", 0.8735, 0.6264, 0.3377], ["Ga", 0.9996, 0.2502, 0.2999], ["Ga", 0.2517, 0.0019, 0.2983], ["Ga", 0.0013, 0.7532, 0.2997], ["Ga", 0.2462, 0.4967, 0.2974], ["Ga", 0.5061, 0.2532, 0.2988], ["Ga", 0.7525, 0.0036, 0.2982], ["Ga", 0.4993, 0.7489, 0.2974], ["Ga", 0.7517, 0.5008, 0.2992], ["As", 0.125, 0.125, 0.2608], ["As", 0.375, 0.375, 0.2608], ["As", 0.125, 0.625, 0.2608], ["As", 0.375, 0.875, 0.2608], ["As", 0.625, 0.125, 0.2608], ["As", 0.875, 0.375, 0.2608], ["As", 0.625, 0.625, 0.2608], ["As", 0.875, 0.875, 0.2608], ["Ga", 0.0, 0.0, 0.2236], ["Ga", 0.25, 0.25, 0.2236], ["Ga", 0.0, 0.5, 0.2236], ["Ga", 0.25, 0.75, 0.2236], ["Ga", 0.5, 0.0, 0.2236], ["Ga", 0.75, 0.25, 0.2236], ["Ga", 0.5, 0.5, 0.2236], ["Ga", 0.75, 0.75, 0.2236], ["As", 0.125, 0.375, 0.1863], ["As", 0.375, 0.125, 0.1863], ["As", 0.125, 0.875, 0.1863], ["As", 0.375, 0.625, 0.1863], ["As", 0.625, 0.375, 0.1863], ["As", 0.875, 0.125, 0.1863], ["As", 0.625, 0.875, 0.1863], ["As", 0.875, 0.625, 0.1863], ["Ga", 0.0, 0.25, 0.1491], ["Ga", 0.25, 0.0, 0.1491], ["Ga", 0.0, 0.75, 0.1491], ["Ga", 0.25, 0.5, 0.1491], ["Ga", 0.5, 0.25, 0.1491], ["Ga", 0.75, 0.0, 0.1491], ["Ga", 0.5, 0.75, 0.1491], ["Ga", 0.75, 0.5, 0.1491], ["As", 0.125, 0.125, 0.1118], ["As", 0.375, 0.375, 0.1118], ["As", 0.125, 0.625, 0.1118], ["As", 0.375, 0.875, 0.1118], ["As", 0.625, 0.125, 0.1118], ["As", 0.875, 0.375, 0.1118], ["As", 0.625, 0.625, 0.1118], ["As", 0.875, 0.875, 0.1118], ["Ga", 0.0003, 0.9979, 0.072], ["Ga", 0.2534, 0.2448, 0.0748], ["Ga", 0.0013, 0.4999, 0.0747], ["Ga", 0.2484, 0.7539, 0.0746], ["Ga", 0.4999, 0.9968, 0.0739], ["Ga", 0.7554, 0.2482, 0.0731], ["Ga", 0.5022, 0.4983, 0.0754], ["Ga", 0.7512, 0.7511, 0.0732], ["As", 0.1287, 0.3706, 0.0391], ["As", 0.3659, 0.1139, 0.0339], ["As", 0.133, 0.8734, 0.0324], ["As", 0.3804, 0.6298, 0.0402], ["As", 0.6333, 0.3886, 0.0357], ["As", 0.8766, 0.1212, 0.0335], ["As", 0.6256, 0.8763, 0.035], ["As", 0.8846, 0.6289, 0.0356], ["Ga", 0.9941, 0.2681, 0.9994], ["Ga", 0.2712, 0.9619, 0.9879], ["Ga", 0.0338, 0.7211, 0.996], ["Ga", 0.2483, 0.5101, 0.0069], ["Ga", 0.536, 0.2177, 0.0142], ["Ga", 0.7229, 0.0207, 0.9957], ["Ga", 0.4894, 0.7571, 0.0], ["Ga", 0.7915, 0.4901, 0.9963], ["O", 0.8627, 0.1202, 0.8847], ["Ba", 0.9093, 0.9389, 0.8446], ["Sc", 0.3171, 0.2711, 0.5066], ["Ba", 0.2632, 0.3804, 0.6045], ["Ba", 0.2604, 0.9983, 0.8743], ["Ba", 0.5291, 0.4786, 0.557], ["Ba", 0.9223, 0.898, 0.5402], ["O", 0.9424, 0.65, 0.6592], ["O", 0.3153, 0.1057, 0.4901], ["Sc", 0.6728, 0.7508, 0.4925], ["Ba", 0.6651, 0.968, 0.6334], ["O", 0.1665, 0.8885, 0.6561], ["O", 0.5041, 0.7497, 0.4749], ["O", 0.1464, 0.1138, 0.8226], ["O", 0.5778, 0.4556, 0.6258], ["Ba", 0.1043, 0.718, 0.6133], ["Ba", 0.0456, 0.2694, 0.4313], ["Ba", 0.2789, 0.247, 0.9414], ["O", 0.439, 0.2311, 0.6021], ["O", 0.5075, 0.6817, 0.8847], ["Sc", 0.8077, 0.2211, 0.8453], ["O", 0.6972, 0.8653, 0.8482], ["O", 0.6516, 0.9458, 0.714], ["Ba", 0.909, 0.1562, 0.6052], ["O", 0.3866, 0.3724, 0.3908], ["O", 0.0563, 0.052, 0.5682], ["Sc", 0.2129, 0.5403, 0.9349], ["O", 0.4662, 0.9145, 0.8987], ["O", 0.2456, 0.1837, 0.4105], ["O", 0.4896, 0.6528, 0.7292], ["Ba", 0.7393, 0.5071, 0.4268], ["O", 0.0738, 0.898, 0.8869], ["O", 0.5369, 0.691, 0.9582], ["Ba", 0.919, 0.3845, 0.9168], ["Ba", 0.119, 0.4973, 0.5256], ["O", 0.4883, 0.9523, 0.4162], ["O", 0.6197, 0.1262, 0.39], ["O", 0.1157, 0.927, 0.5006], ["O", 0.1695, 0.4255, 0.9], ["O", 0.2281, 0.0264, 0.9466], ["Sc", 0.2518, 0.9443, 0.698], ["Ba", 0.2319, 0.067, 0.6163], ["Ba", 0.4935, 0.0956, 0.5525], ["O", 0.5966, 0.1521, 0.6647], ["Ba", 0.9954, 0.7206, 0.449], ["O", 0.3928, 0.3586, 0.6747], ["O", 0.1999, 0.2743, 0.7396], ["O", 0.3231, 0.77, 0.4117], ["Ba", 0.6524, 0.0238, 0.788], ["Sc", 0.533, 0.832, 0.856], ["Ba", 0.7671, 0.9968, 0.433], ["O", 0.4249, 0.8865, 0.8176], ["O", 0.4627, 0.2869, 0.9009], ["O", 0.5016, 0.2891, 0.5101], ["O", 0.8741, 0.3606, 0.9844], ["Sc", 0.2601, 0.2536, 0.6922], ["O", 0.1311, 0.9446, 0.7341], ["O", 0.2313, 0.2338, 0.5494], ["Sc", 0.5021, 0.7667, 0.4233], ["Ba", 0.7597, 0.7469, 0.93], ["Sc", 0.819, 0.5868, 0.5347], ["O", 0.805, 0.6264, 0.4828], ["O", 0.9161, 0.3587, 0.836], ["Ba", 0.5598, 0.4602, 0.935], ["O", 0.6286, 0.1625, 0.8394], ["O", 0.963, 0.4865, 0.4178], ["O", 0.0564, 0.2356, 0.9565], ["Ba", 0.6332, 0.0939, 0.9095], ["O", 0.5141, 0.5796, 0.4107], ["Ba", 0.9521, 0.8648, 0.6868], ["Ba", 0.3311, 0.7508, 0.7707], ["Ba", 0.4256, 0.5809, 0.6663], ["Ba", 0.0672, 0.4842, 0.6846], ["O", 0.2146, 0.3675, 0.4764], ["O", 0.3306, 0.0948, 0.6828], ["O", 0.8483, 0.1069, 0.8035], ["O", 0.5094, 0.1566, 0.7473], ["O", 0.7589, 0.5361, 0.9518], ["O", 0.3281, 0.4594, 0.9658], ["Ba", 0.7495, 0.6179, 0.626], ["Ba", 0.315, 0.7633, 0.5185], ["O", 0.989, 0.7833, 0.9538], ["Sc", 0.5617, 0.7954, 0.7069], ["O", 0.4148, 0.8932, 0.7123], ["O", 0.688, 0.7582, 0.4173], ["O", 0.1302, 0.6376, 0.3918], ["O", 0.615, 0.1388, 0.9808], ["Ba", 0.2263, 0.975, 0.4387], ["O", 0.6056, 0.7503, 0.6581], ["O", 0.1634, 0.6478, 0.4834], ["O", 0.2526, 0.6919, 0.9112], ["O", 0.7583, 0.8986, 0.4919], ["O", 0.886, 0.8624, 0.3901], ["O", 0.7088, 0.352, 0.8804], ["O", 0.9514, 0.6634, 0.5597], ["O", 0.9324, 0.6612, 0.8868], ["Ba", 0.4421, 0.4152, 0.7677], ["O", 0.2072, 0.5617, 0.6454], ["O", 0.7815, 0.4236, 0.5466], ["O", 0.8745, 0.9669, 0.6355], ["O", 0.1296, 0.594, 0.9801], ["O", 0.7321, 0.1088, 0.5657], ["O", 0.7782, 0.2697, 0.4247], ["O", 0.2928, 0.5569, 0.7957], ["Ba", 0.7652, 0.5275, 0.8435], ["Sc", 0.5342, 0.303, 0.852], ["Ba", 0.7368, 0.245, 0.5158], ["Ba", 0.9848, 0.0277, 0.9401], ["Ba", 0.0347, 0.1278, 0.7662], ["Sc", 0.5213, 0.2937, 0.6432], ["O", 0.3779, 0.2868, 0.8235], ["Ba", 0.1405, 0.3411, 0.8323], ["Sc", 0.4195, 0.7693, 0.9251], ["O", 0.5587, 0.4585, 0.8252], ["Sc", 0.5138, 0.0684, 0.7052], ["Sc", 0.0643, 0.7438, 0.9073], ["O", 0.0096, 0.0441, 0.4188], ["O", 0.7659, 0.9626, 0.9536], ["O", 0.3106, 0.9594, 0.5595], ["Ba", 0.3418, 0.1045, 0.789], ["Ba", 0.2888, 0.5405, 0.4373], ["O", 0.3787, 0.8485, 0.9757], ["Ba", 0.3649, 0.5356, 0.8546], ["Ba", 0.4599, 0.2, 0.4357], ["O", 0.3091, 0.5536, 0.5544], ["O", 0.6695, 0.6766, 0.5422], ["Sc", 0.1897, 0.0474, 0.5318], ["O", 0.1379, 0.2764, 0.6541]]}, "structure_after_r2scan": {"lattice_angstrom": [[11.336, 0.0, 0.0], [0.0, 11.336, 0.0], [0.0, 0.0, 38.029]], "sites_fractional": [["Ga", 0.9799, 0.9806, 0.3749], ["Ga", 0.2757, 0.2623, 0.3706], ["Ga", 0.0157, 0.5288, 0.3751], ["Ga", 0.2378, 0.7323, 0.3717], ["Ga", 0.5176, 0.0067, 0.3719], ["Ga", 0.7297, 0.2321, 0.3794], ["Ga", 0.4761, 0.4889, 0.372], ["Ga", 0.7583, 0.7692, 0.3739], ["As", 0.1227, 0.3763, 0.3386], ["As", 0.3811, 0.1218, 0.3342], ["As", 0.1276, 0.88, 0.3376], ["As", 0.3695, 0.6218, 0.333], ["As", 0.6289, 0.3774, 0.3392], ["As", 0.8708, 0.1261, 0.3387], ["As", 0.6255, 0.8729, 0.334], ["As", 0.8703, 0.6257, 0.3372], ["Ga", 0.9984, 0.2492, 0.3], ["Ga", 0.2504, 0.0007, 0.2983], ["Ga", 0.0001, 0.7522, 0.2997], ["Ga", 0.2451, 0.4958, 0.2976], ["Ga", 0.5048, 0.2521, 0.2989], ["Ga", 0.7515, 0.0029, 0.2983], ["Ga", 0.498, 0.7477, 0.2976], ["Ga", 0.75, 0.499, 0.2991], ["As", 0.125, 0.125, 0.2608], ["As", 0.375, 0.375, 0.2608], ["As", 0.125, 0.625, 0.2608], ["As", 0.375, 0.875, 0.2608], ["As", 0.625, 0.125, 0.2608], ["As", 0.875, 0.375, 0.2608], ["As", 0.625, 0.625, 0.2608], ["As", 0.875, 0.875, 0.2608], ["Ga", 0.0, 0.0, 0.2236], ["Ga", 0.25, 0.25, 0.2236], ["Ga", 0.0, 0.5, 0.2236], ["Ga", 0.25, 0.75, 0.2236], ["Ga", 0.5, 0.0, 0.2236], ["Ga", 0.75, 0.25, 0.2236], ["Ga", 0.5, 0.5, 0.2236], ["Ga", 0.75, 0.75, 0.2236], ["As", 0.125, 0.375, 0.1863], ["As", 0.375, 0.125, 0.1863], ["As", 0.125, 0.875, 0.1863], ["As", 0.375, 0.625, 0.1863], ["As", 0.625, 0.375, 0.1863], ["As", 0.875, 0.125, 0.1863], ["As", 0.625, 0.875, 0.1863], ["As", 0.875, 0.625, 0.1863], ["Ga", 0.0, 0.25, 0.1491], ["Ga", 0.25, 0.0, 0.1491], ["Ga", 0.0, 0.75, 0.1491], ["Ga", 0.25, 0.5, 0.1491], ["Ga", 0.5, 0.25, 0.1491], ["Ga", 0.75, 0.0, 0.1491], ["Ga", 0.5, 0.75, 0.1491], ["Ga", 0.75, 0.5, 0.1491], ["As", 0.125, 0.125, 0.1118], ["As", 0.375, 0.375, 0.1118], ["As", 0.125, 0.625, 0.1118], ["As", 0.375, 0.875, 0.1118], ["As", 0.625, 0.125, 0.1118], ["As", 0.875, 0.375, 0.1118], ["As", 0.625, 0.625, 0.1118], ["As", 0.875, 0.875, 0.1118], ["Ga", 0.9995, 0.9982, 0.0719], ["Ga", 0.2514, 0.2461, 0.0746], ["Ga", 1.0, 0.501, 0.0745], ["Ga", 0.248, 0.7542, 0.0745], ["Ga", 0.4991, 0.9978, 0.0738], ["Ga", 0.7556, 0.2477, 0.0732], ["Ga", 0.5005, 0.4999, 0.0754], ["Ga", 0.7504, 0.7516, 0.0732], ["As", 0.1262, 0.3718, 0.0388], ["As", 0.3625, 0.1138, 0.0342], ["As", 0.1306, 0.8741, 0.0331], ["As", 0.3785, 0.6296, 0.0398], ["As", 0.6313, 0.3877, 0.0367], ["As", 0.8766, 0.1226, 0.0334], ["As", 0.625, 0.8779, 0.0352], ["As", 0.8811, 0.6285, 0.0357], ["Ga", 0.9917, 0.2718, 0.9982], ["Ga", 0.2659, 0.9662, 0.9882], ["Ga", 0.0306, 0.7226, 0.9967], ["Ga", 0.245, 0.5109, 0.0062], ["Ga", 0.5308, 0.2198, 0.0142], ["Ga", 0.7211, 0.0241, 0.9957], ["Ga", 0.4846, 0.762, 0.0004], ["Ga", 0.7841, 0.4868, 0.9973], ["O", 0.8477, 0.1304, 0.8825], ["Ba", 0.8953, 0.9497, 0.8445], ["Sc", 0.2945, 0.2595, 0.5061], ["Ba", 0.2473, 0.3786, 0.6068], ["Ba", 0.2514, 0.9851, 0.8724], ["Ba", 0.5174, 0.4598, 0.5585], ["Ba", 0.9011, 0.8795, 0.5442], ["O", 0.9489, 0.6377, 0.6593], ["O", 0.2871, 0.093, 0.4912], ["Sc", 0.6661, 0.7465, 0.4926], ["Ba", 0.642, 0.9408, 0.6258], ["O", 0.1468, 0.8835, 0.6517], ["O", 0.4982, 0.7476, 0.4752], ["O", 0.1522, 0.1111, 0.8225], ["O", 0.584, 0.4366, 0.626], ["Ba", 0.1161, 0.6997, 0.6117], ["Ba", 0.0342, 0.2661, 0.43], ["Ba", 0.2741, 0.2489, 0.9378], ["O", 0.4216, 0.239, 0.6015], ["O", 0.4988, 0.6874, 0.8854], ["Sc", 0.7979, 0.2337, 0.8426], ["O", 0.6852, 0.8694, 0.8409], ["O", 0.6429, 0.9333, 0.7165], ["Ba", 0.8684, 0.1482, 0.6026], ["O", 0.3831, 0.3689, 0.391], ["O", 0.0219, 0.0566, 0.5641], ["Sc", 0.2077, 0.5437, 0.9344], ["O", 0.4664, 0.9208, 0.8988], ["O", 0.24, 0.1814, 0.4106], ["O", 0.4954, 0.645, 0.7307], ["Ba", 0.7347, 0.5046, 0.4269], ["O", 0.0574, 0.8959, 0.8865], ["O", 0.5331, 0.6989, 0.9585], ["Ba", 0.9108, 0.3962, 0.9151], ["Ba", 0.1063, 0.4899, 0.5262], ["O", 0.4804, 0.9486, 0.4157], ["O", 0.6157, 0.1224, 0.3909], ["O", 0.0974, 0.9059, 0.5016], ["O", 0.1654, 0.4335, 0.8985], ["O", 0.2205, 0.0278, 0.947], ["Sc", 0.2455, 0.9245, 0.6927], ["Ba", 0.1914, 0.0709, 0.6158], ["Ba", 0.459, 0.093, 0.5543], ["O", 0.584, 0.1258, 0.6595], ["Ba", 0.9909, 0.725, 0.4509], ["O", 0.3946, 0.3455, 0.6758], ["O", 0.2035, 0.265, 0.7428], ["O", 0.316, 0.7637, 0.4128], ["Ba", 0.6574, 0.029, 0.7838], ["Sc", 0.5254, 0.8353, 0.8555], ["Ba", 0.7615, 0.9896, 0.4328], ["O", 0.4013, 0.8865, 0.8216], ["O", 0.4649, 0.2869, 0.9015], ["O", 0.4794, 0.2753, 0.5087], ["O", 0.8686, 0.3608, 0.984], ["Sc", 0.2631, 0.2429, 0.6948], ["O", 0.1371, 0.9161, 0.7321], ["O", 0.2146, 0.2317, 0.5502], ["Sc", 0.4953, 0.7618, 0.4235], ["Ba", 0.7557, 0.7498, 0.9339], ["Sc", 0.8024, 0.5709, 0.5337], ["O", 0.8016, 0.6254, 0.4834], ["O", 0.9071, 0.3722, 0.8366], ["Ba", 0.551, 0.4732, 0.9331], ["O", 0.6171, 0.1829, 0.833], ["O", 0.9573, 0.4838, 0.4175], ["O", 0.0526, 0.2414, 0.9552], ["Ba", 0.6259, 0.1075, 0.9097], ["O", 0.5087, 0.5754, 0.4116], ["Ba", 0.9391, 0.8522, 0.6813], ["Ba", 0.3242, 0.7683, 0.7681], ["Ba", 0.436, 0.5672, 0.6666], ["Ba", 0.0757, 0.4828, 0.6901], ["O", 0.1954, 0.3597, 0.4763], ["O", 0.3154, 0.0811, 0.6812], ["O", 0.8519, 0.1187, 0.8016], ["O", 0.4968, 0.1376, 0.7431], ["O", 0.7491, 0.5375, 0.9535], ["O", 0.3228, 0.4604, 0.9651], ["Ba", 0.762, 0.5994, 0.6247], ["Ba", 0.3023, 0.7579, 0.5189], ["O", 0.9845, 0.7887, 0.9553], ["Sc", 0.5656, 0.7813, 0.7057], ["O", 0.4129, 0.8707, 0.7014], ["O", 0.6827, 0.7546, 0.4173], ["O", 0.1233, 0.6374, 0.3918], ["O", 0.6125, 0.1407, 0.9818], ["Ba", 0.218, 0.9693, 0.4376], ["O", 0.6197, 0.7321, 0.6579], ["O", 0.1574, 0.6388, 0.4838], ["O", 0.2444, 0.6994, 0.912], ["O", 0.7513, 0.895, 0.4929], ["O", 0.882, 0.8588, 0.3901], ["O", 0.6979, 0.3637, 0.8786], ["O", 0.9323, 0.633, 0.5635], ["O", 0.9237, 0.6529, 0.8909], ["Ba", 0.4393, 0.4398, 0.7679], ["O", 0.2173, 0.5594, 0.6501], ["O", 0.7486, 0.4077, 0.5411], ["O", 0.8537, 0.9474, 0.6278], ["O", 0.1259, 0.5966, 0.9804], ["O", 0.6964, 0.0941, 0.5656], ["O", 0.7718, 0.2676, 0.4253], ["O", 0.2831, 0.5753, 0.7921], ["Ba", 0.7588, 0.5447, 0.843], ["Sc", 0.533, 0.3226, 0.8523], ["Ba", 0.7123, 0.221, 0.5125], ["Ba", 0.9797, 0.0338, 0.9394], ["Ba", 0.0488, 0.107, 0.7654], ["Sc", 0.5159, 0.2796, 0.6425], ["O", 0.3675, 0.3181, 0.8263], ["Ba", 0.1291, 0.341, 0.8306], ["Sc", 0.4147, 0.7772, 0.9254], ["O", 0.5525, 0.4802, 0.8255], ["Sc", 0.5035, 0.047, 0.7015], ["Sc", 0.055, 0.7446, 0.9085], ["O", 0.0045, 0.038, 0.4192], ["O", 0.7632, 0.9689, 0.9533], ["O", 0.2779, 0.9533, 0.5618], ["Ba", 0.3598, 0.1296, 0.7948], ["Ba", 0.2754, 0.5325, 0.4367], ["O", 0.3731, 0.8524, 0.9767], ["Ba", 0.3473, 0.5512, 0.8524], ["Ba", 0.452, 0.1954, 0.4357], ["O", 0.2878, 0.5571, 0.5592], ["O", 0.6618, 0.6708, 0.5419], ["Sc", 0.1621, 0.0351, 0.5306], ["O", 0.1355, 0.278, 0.6594]]}, "definitions": "The barrier for holes is the channel's valence edge less the insulator's, and that for electrons is the insulator's conduction edge less the channel's. By our own rule, the glass's valence edge passes over one filled level for every 20 anions, which in oxides usually puts it 0.2 to 0.7 eV under the highest, and with nitrogen can put it further. Its conduction edge passes over up to as many empty levels that are spread over fewer than ten atoms.", "run_times": ["r²SCAN and HSE06 on the channel's crystal in our DFT code (8 atoms): 46 s on 16 vCPUs (Intel Xeon).", "melt, quench and vibrations of the glass with PET-MAD, 6 runs (99 atoms): 1,649 to 1,700 s each on 4 vCPUs (AMD EPYC).", "r²SCAN relaxation of the glass in our DFT code, 6 runs (99 atoms): 242 to 866 s each on 16 vCPUs (AMD EPYC).", "levels of the glass in our DFT code, once with HSE06 and twice with dielectric-dependent PBE0, 6 runs (99 atoms): 362 to 1,234 s each on 16 vCPUs (AMD EPYC, Intel Xeon).", "melt and quench of the insulator on the channel with PET-MAD, 10 runs (216 atoms): 477 to 1,431 s each on 16 vCPUs (AMD EPYC, Intel Xeon).", "r²SCAN relaxation of the stack in our DFT code, 10 runs (216 atoms): 334 to 877 s each on 16 vCPUs (AMD EPYC, Intel Xeon)."]}